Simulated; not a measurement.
{"formula": "LaUO2I2", "space_group": "P4mm", "property": "band gap", "method": {"name": "HSE06, without phonons or spin–orbit coupling", "program": "dft", "known_error": "We have no test on such magnets, and in our tests on four magnetic dioxides of actinides HSE06 missed the measured gap by 0.3 eV on average."}, "notes": ["Whether the gap is direct is judged in the zone of the magnetic cell, which is 4 times as large as the crystal's primitive cell and folds its bands.", "Spin–orbit coupling, which is left out, splits a partly filled f shell, and may change this gap markedly.", "The remaining notes are on the crystal's structure and ground state.", "A partly filled 5f shell has several states in r²SCAN, and a calculation can end in one that is up to 0.1 eV per atom above the lowest, with another gap and another ranking of the magnetic orders.", "The ground state's moments on uranium are the spins alone, without the orbital moments that spin–orbit coupling brings. The real moments on uranium, and their order, may be quite different, or they may vanish.", "r²SCAN puts the filled 5f levels of uranium too high and the empty ones too low, so the real gap may be much wider than r²SCAN's, as it was by 1.5 to 2 eV in our tests of three dioxides.", "r²SCAN+rVV10 can choose the wrong magnetic order, or give one to a crystal that really has none."], "caution": "The crystal's structure or ground state is in some doubt; see the notes after the results.", "structure": {"cell": {"a": 4.096, "c": 9.15}, "sites": [["La", "1a", 0, 0, 0], ["U", "1b", 0.5, 0.5, 0.2644], ["O", "2c", 0.5, 0, 0.1334], ["I", "1a", 0, 0, 0.4606], ["I", "1b", 0.5, 0.5, 0.7949]], "relaxed_in": "r²SCAN+rVV10", "starting_structure": "a calculated one from the Open Quantum Materials Database"}, "values": {"band_gap_eV": 1.8, "gap_type": "indirect", "least_direct_gap_eV": 2.03, "band_gap_with_spin_orbit_eV": null}, "ground_state": {"method": "r²SCAN+rVV10", "program": "dft", "energy_above_hull_meV_per_atom": 2, "band_gap_eV": 0.7, "band_gap_with_spin_orbit_eV": 0.58, "magnetic_order": "antiferromagnetic"}, "notes_on_the_results": {"notes": ["HSE06 with spin–orbit coupling isn't set up here for magnets. The change that the coupling makes in r²SCAN+rVV10 would leave a gap of 1.67 eV, but what it does to this partly filled shell there needn't hold in HSE06.", "The remaining notes are on the crystal's structure and ground state.", "In its magnetic order, a distortion strains the crystal by up to 0.8% and shifts atoms by up to 0.01 Å, which is averaged out in the structure that is given.", "The ground state's band edges weren't searched for again with spin–orbit coupling, so its gap with that may be too wide."]}, "run_times": {"this_property": ["HSE06 single point with band energies (24 atoms, 12 k-points, bands at 5 k-points, spin-polarised): 33 min on 16 vCPUs (AMD EPYC).", "HSE06 single point with band energies (24 atoms, 12 k-points, bands at 5 k-points, spin-polarised): 7.0 min on 32 vCPUs (AMD EPYC).", "PBEsol+U single point, 2 runs (24 atoms, 4 k-points, spin-polarised): 21 s to 4.7 min each on 4 vCPUs (AMD EPYC).", "PBEsol+U search for the lowest filling of the orbitals (24 atoms, 4 k-points, spin-polarised, light settings): 7.4 min on 4 vCPUs (AMD EPYC).", "Together these used 13 vCPU-hours."]}}